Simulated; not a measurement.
{"formula": "Ba2YTaS6", "space_group": "Fm-3m", "property": "dielectric response", "method": {"name": "r²SCAN perturbation theory for the field, and r²SCAN+rVV10 finite displacements for the vibrations, at 0 K", "program": "dft", "known_error": "In our tests against measurements, in r²SCAN, electronic permittivities over 5, in transition metals' compounds, were typically 16% too high (12 crystals)."}, "notes": ["In our tests on crystals that have gaps under 1.5 eV and no Pb or Bi, the electronic permittivity was up to 40% off.", "The indices and the reflectance, at normal incidence, hold well below the gap and above the vibrations, and the polarisability is by Clausius and Mossotti's relation.", "Tensors have x along a and y in the plane of a and b, and a Born tensor is that of the atom at its site's listed position, with a row for each direction of the field.", "The listed frequencies are harmonic, at Γ and transverse, with each degenerate set given once, and a negative one is imaginary. Stability away from Γ wasn't calculated.", "The values leave out spin–orbit coupling."], "caution": "Some of these results are doubtful; see the notes after them.", "structure": {"cell": {"a": 10.07}, "sites": [["Ba", "8c", 0.25, 0.25, 0.25], ["Y", "4a", 0, 0, 0], ["Ta", "4b", 0.5, 0.5, 0.5], ["S", "24e", 0.2604, 0, 0]], "relaxed_in": "r²SCAN+rVV10", "starting_structure": "a calculated one from the Open Quantum Materials Database"}, "values": {"static_permittivity": null, "electronic_permittivity": 8.14, "ionic_permittivity": null, "refractive_index": 2.85, "principal_refractive_indices": [2.853, 2.853, 2.853], "birefringence": 0.0, "reflectance_below_the_gap": 0.231, "electronic_polarisability_Å3_per_formula_unit": 42.9, "static_permittivity_tensor": null, "electronic_permittivity_tensor": [[8.14, 0, 0], [0, 8.14, 0], [0, 0, 8.14]], "born_charges_e": [{"site": "Ba", "mean": 2.89}, {"site": "Y", "mean": 5.99}, {"site": "Ta", "mean": 9.15}, {"site": "S", "mean": -3.49, "tensor": [[-6.04, 0, 0], [0, -2.21, 0], [0, 0, -2.21]]}], "infrared_active_frequencies_cm-1": [40, 63, 197, 349], "permittivity_that_each_adds": null, "other_optical_frequencies_cm-1": [-100, 46, 63, 199, 305, 472], "highest_polar_longitudinal_frequency_cm-1": 426}, "ground_state": {"method": "r²SCAN+rVV10", "program": "dft", "energy_above_hull_meV_per_atom": 76, "magnetic_order": "none"}, "notes_on_the_results": {"notes": ["The least direct gap is only 0.81 eV in r²SCAN+rVV10, whose gaps are usually too narrow, so the electronic permittivity and the figures that grow with it may be too large. In our tests r²SCAN's ε∞ was 7% above measurement in GaAs, but 29% in Cu₂O, whose band edge has d states.", "The static permittivity is too unsure to count as a result. A vibration at Γ is imaginary, at 100i cm⁻¹, so in r²SCAN+rVV10 the crystal would distort, unless zero-point motion or heat holds it. The ions' response holds only at a minimum. Moving the atoms along the vibration at 100i cm⁻¹ would lower the space group to I4/m, R-3 or C2/m, or further, depending on how its components are combined. As calculated, the static permittivity would be 159.", "The lowest optical vibration's kinetic energy is 100% S, and the highest one's 100% S.", "The structure's symmetry forbids piezoelectricity.", "The remaining notes are on the crystal's structure and ground state.", "At its size, the gap in r²SCAN+rVV10 is typically 20 to 40% too narrow, by our tests, and can be under half the real one."]}, "run_times": {"this_property": ["r²SCAN+rVV10 finite-difference Γ-point phonons with their ground state (10 atoms, 5×5×5 k-mesh): 48 s on 16 vCPUs (Intel Xeon).", "r²SCAN DFPT permittivity and Born charges with their ground state (10 atoms, 5×5×5 k-mesh, further k-points of its own for the field's response): 21 s on 16 vCPUs (Intel Xeon).", "Together these used 18 vCPU-minutes."]}}